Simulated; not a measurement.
{"formula": "Ba2VF6", "space_group": "P2_1/c", "property": "band gap and magnetic moments under pressure", "method": {"name": "r²SCAN+U (U = 1 eV on V), from cells of slightly less and more volume with the shape and atoms relaxed, at 0 K", "program": "dft", "known_error": "In our tests of r²SCAN on nine mostly stiff crystals without moments, the gap's dE/d ln V was on average 1.0 eV from the measured one and its dE/dP 7 meV per GPa, though a soft crystal's error per GPa can be many times that, and those tests say nothing of a magnet's slopes."}, "notes": ["The remaining notes are on the crystal's structure and ground state.", "In our tests on five chlorides and bromides, the gap in r²SCAN with a U was up to 1.5 eV too narrow. We have tested no fluoride, whose gap may be several eV too narrow.", "r²SCAN+U can choose the wrong magnetic order, or give one to a crystal that really has none."], "caution": "The crystal's structure or ground state is in some doubt; see the notes after the results.", "structure": {"cell": {"a": 5.43, "b": 7.008, "c": 9.361, "beta": 120.17}, "sites": [["Ba", "4e", 0.2866, 0.0984, 0.7338], ["V", "2a", 0, 0, 0], ["F", "4e", 0.1573, 0.0388, 0.249], ["F", "4e", 0.1889, 0.7289, 0.0596], ["F", "4e", 0.36, 0.1458, 0.0408]], "relaxed_in": "r²SCAN+U (U = 1 eV on V)", "starting_structure": "a calculated one from the Alexandria database"}, "values": {"gap_slope_with_pressure_meV_per_GPa": 148, "gap_slope_with_log_volume_eV": -5.08, "least_direct_gap_slope_with_log_volume_eV": -5.08, "log_moment_slope_with_log_volume": 0.0, "hydrostatic_bulk_modulus_GPa": 34.4}, "ground_state": {"method": "r²SCAN+U", "program": "dft", "energy_above_hull_meV_per_atom": 37, "band_gap_eV": 2.99, "magnetic_order": "ferromagnetic", "kind_of_order_is_decided_in_this_method": false}, "notes_on_the_results": {"notes": ["With 2% less and more volume (steps of 0.02 in ln V), and the shape and atoms relaxed, in the same magnetic order, the pressure changes by +0.75 and −0.62 GPa, which is a bulk modulus of 34.4 GPa. Each 1% of volume changes a by 0.75%, b by −0.07% and c by 0.62%, and the angles too.", "The r²SCAN+U gap changes by +102 meV when squeezed and by −101 meV when stretched, so dE/d ln V is −5.08 eV and dE/dP is 147.8 meV per GPa.", "The gap stays direct, so the least direct gap has nearly the same slope.", "The integral of the spin density's size, which is 0.34 μB per atom, changes by 0.00% when squeezed and by −0.01% when stretched, so d ln m/d ln V is 0.00. The net moment doesn't change.", "The remaining notes are on the crystal's structure and ground state.", "The magnetic order is undecided, since the lowest states are too close to rank with confidence.", "The gap depends on the order: in r²SCAN+U and on the same k-points, another state, with opposed spins and no net moment, has a gap that is 0.09 eV wider."]}, "run_times": {"this_property": ["r²SCAN+U relaxation in a fixed cell, 9 runs (18 atoms, 126 k-points, spin-polarised): from 25 s (3 steps) to 41 s (4 steps) on 16 vCPUs (AMD EPYC), summing to 5.1 min.", "r²SCAN+U single point with band energies, 3 runs (18 atoms, 126 k-points, spin-polarised): from 23 s (bands at 54 k-points) to 30 s (bands at 56 k-points) on 16 vCPUs (AMD EPYC), summing to 80 s.", "Together these used 1.7 vCPU-hours."]}}